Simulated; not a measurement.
{"series": "dissociative adsorption, as the face changes (reaction: PH₂C(CH₃)₃(g) → PHC(CH₃)₃* + H*; crystal: GaAs; cover of the other sites: none)", "what_changes": "the face", "about": "These values are gathered from the members' own records, and the series may have further members that aren't given here. A pair of members is compared in the methods that have both. The methods disagree on it if two put it in opposite orders, each by more than any stated margin, and it's otherwise too close to tell if one is within that margin. Signs are counted likewise. A percentage is null where the mean size is within the margin. Agreement between methods doesn't show that they're right.", "quantities": [{"quantity": "the barrier from the lowest earlier minimum on the surface to the saddle, in eV", "methods_and_checks": ["Plane-wave PAW DFT on slabs in the DFT code, with no zero-point terms. A learned potential proposed the structures, r²SCAN+rVV10 converged them, and any other method is a single point on those. This sort of step missed our check against measurements. Against 3 measured activation energies of hydrides' and HCl's sticking on Si(001) and Ge(001), with zero-point terms added and the lowest of our mechanisms for each, r²SCAN+rVV10 was off by 0.33 eV on average (98% of their mean size), and too low in each. On the same structures the error was 0.26 eV (77%) in HSE06-D3(BJ), 0.21 eV (62%) in rev-vdW-DF2, 0.19 eV (57%) in RPBE. An apparent activation energy of sticking is only a rough measure of the saddle's energy from the gas. RPBE has no dispersion term, so can put a state that dispersion binds, as it does a large adsorbed molecule, far too high. The methods' agreement is therefore also counted without it."], "members": [{"member": "(001)-c(4×4)α, at the two atoms of one dimer (bare Ga and bare As)", "r²SCAN+rVV10": 1.52, "HSE06-D3(BJ)": 1.58, "rev-vdW-DF2": 1.43, "RPBE": 1.3}, {"member": "(001)-c(4×4)β, at the two atoms of one dimer (bare As and bare As)", "note": "Its own record lists a doubt. ", "r²SCAN+rVV10": 1.94, "HSE06-D3(BJ)": 2.06, "rev-vdW-DF2": 1.85, "RPBE": 1.83}, {"member": "(001)-β2(2×4), at the two atoms of one dimer (bare As and bare As)", "note": "Its own record lists a doubt. ", "r²SCAN+rVV10": 1.79, "HSE06-D3(BJ)": 1.84, "rev-vdW-DF2": 1.58, "RPBE": 1.5, "ωB97M-V": 2.05}, {"member": "(110), at two bonded surface atoms (bare Ga and bare As)", "note": "Its reaction energy is for the product in which PHC(CH₃)₃ goes to the As atom and H to the Ga atom, and its other values are for a path on which PHC(CH₃)₃ goes to the Ga atom and H to the As atom.", "r²SCAN+rVV10": 1.48, "HSE06-D3(BJ)": 1.54, "rev-vdW-DF2": 1.42, "RPBE": 1.4, "ωB97M-V": 1.77}, {"member": "(111)A-2×2, at two bonded surface atoms (bare Ga and bare As)", "r²SCAN+rVV10": 1.37, "HSE06-D3(BJ)": 1.43, "rev-vdW-DF2": 1.35, "RPBE": 1.4, "ωB97M-V": 1.64}, {"member": "(111)B-2×2, at two atoms of one trimer (bare As and bare As)", "r²SCAN+rVV10": 2.27, "HSE06-D3(BJ)": 2.43, "rev-vdW-DF2": 2.11, "RPBE": 2.06, "ωB97M-V": 2.88}], "agreement": {"margin": 0.03, "all methods but RPBE": {"on_each_member's_sign": {"agree": 6, "disagree": 0}, "on_each_pair's_order": {"agree": 14, "disagree": 0, "too_close_to_tell": 1}}, "all methods": {"on_each_member's_sign": {"agree": 6, "disagree": 0}, "on_each_pair's_order": {"agree": 12, "disagree": 2, "too_close_to_tell": 1}}, "HSE06-D3(BJ) against r²SCAN+rVV10": {"on_each_member's_sign": {"agree": 6, "disagree": 0}, "on_each_pair's_order": {"agree": 15, "disagree": 0}, "mean_difference": 0.085, "mean_absolute_difference_as_percent_of_the_mean_size": 4.9, "mean_absolute_difference_in_changes_between_members_as_percent_of_their_mean_size": 11.9}, "rev-vdW-DF2 against r²SCAN+rVV10": {"on_each_member's_sign": {"agree": 6, "disagree": 0}, "on_each_pair's_order": {"agree": 14, "disagree": 0, "too_close_to_tell": 1}, "mean_difference": -0.105, "mean_absolute_difference_as_percent_of_the_mean_size": 6.1, "mean_absolute_difference_in_changes_between_members_as_percent_of_their_mean_size": 20.3}, "ωB97M-V against r²SCAN+rVV10": {"on_each_member's_sign": {"agree": 4, "disagree": 0}, "on_each_pair's_order": {"agree": 6, "disagree": 0}, "mean_difference": 0.357, "mean_absolute_difference_as_percent_of_the_mean_size": 20.7, "mean_absolute_difference_in_changes_between_members_as_percent_of_their_mean_size": 35.5}, "RPBE against r²SCAN+rVV10": {"on_each_member's_sign": {"agree": 6, "disagree": 0}, "on_each_pair's_order": {"agree": 12, "disagree": 2, "too_close_to_tell": 1}, "mean_difference": -0.147, "mean_absolute_difference_as_percent_of_the_mean_size": 9.1, "mean_absolute_difference_in_changes_between_members_as_percent_of_their_mean_size": 34.5}}}, {"quantity": "the largest rise on the whole way from the reactants to the products, any desorption included, in eV", "methods_and_checks": ["Plane-wave PAW DFT on slabs in the DFT code, with no zero-point terms. A learned potential proposed the structures, r²SCAN+rVV10 converged them, and any other method is a single point on those. This sort of step missed our check against measurements. Against 3 measured activation energies of hydrides' and HCl's sticking on Si(001) and Ge(001), with zero-point terms added and the lowest of our mechanisms for each, r²SCAN+rVV10 was off by 0.33 eV on average (98% of their mean size), and too low in each. On the same structures the error was 0.26 eV (77%) in HSE06-D3(BJ), 0.21 eV (62%) in rev-vdW-DF2, 0.19 eV (57%) in RPBE. An apparent activation energy of sticking is only a rough measure of the saddle's energy from the gas. RPBE has no dispersion term, so can put a state that dispersion binds, as it does a large adsorbed molecule, far too high. The methods' agreement is therefore also counted without it."], "members": [{"member": "(001)-c(4×4)α, at the two atoms of one dimer (bare Ga and bare As)", "r²SCAN+rVV10": 1.52, "HSE06-D3(BJ)": 1.58, "rev-vdW-DF2": 1.43, "RPBE": 1.3}, {"member": "(001)-c(4×4)β, at the two atoms of one dimer (bare As and bare As)", "note": "Its own record lists a doubt. ", "r²SCAN+rVV10": 1.94, "HSE06-D3(BJ)": 2.06, "rev-vdW-DF2": 1.85, "RPBE": 2.07}, {"member": "(001)-β2(2×4), at the two atoms of one dimer (bare As and bare As)", "note": "Its own record lists a doubt. ", "r²SCAN+rVV10": 1.79, "HSE06-D3(BJ)": 1.84, "rev-vdW-DF2": 1.58, "RPBE": 1.5, "ωB97M-V": 2.05}, {"member": "(110), at two bonded surface atoms (bare Ga and bare As)", "note": "Its reaction energy is for the product in which PHC(CH₃)₃ goes to the As atom and H to the Ga atom, and its other values are for a path on which PHC(CH₃)₃ goes to the Ga atom and H to the As atom.", "r²SCAN+rVV10": 1.48, "HSE06-D3(BJ)": 1.54, "rev-vdW-DF2": 1.42, "RPBE": 1.4, "ωB97M-V": 1.77}, {"member": "(111)A-2×2, at two bonded surface atoms (bare Ga and bare As)", "r²SCAN+rVV10": 1.37, "HSE06-D3(BJ)": 1.43, "rev-vdW-DF2": 1.35, "RPBE": 1.4, "ωB97M-V": 1.64}, {"member": "(111)B-2×2, at two atoms of one trimer (bare As and bare As)", "r²SCAN+rVV10": 2.27, "HSE06-D3(BJ)": 2.43, "rev-vdW-DF2": 2.11, "RPBE": 2.34, "ωB97M-V": 2.88}], "agreement": {"margin": 0.03, "all methods but RPBE": {"on_each_member's_sign": {"agree": 6, "disagree": 0}, "on_each_pair's_order": {"agree": 14, "disagree": 0, "too_close_to_tell": 1}}, "all methods": {"on_each_member's_sign": {"agree": 6, "disagree": 0}, "on_each_pair's_order": {"agree": 12, "disagree": 2, "too_close_to_tell": 1}}, "HSE06-D3(BJ) against r²SCAN+rVV10": {"on_each_member's_sign": {"agree": 6, "disagree": 0}, "on_each_pair's_order": {"agree": 15, "disagree": 0}, "mean_difference": 0.085, "mean_absolute_difference_as_percent_of_the_mean_size": 4.9, "mean_absolute_difference_in_changes_between_members_as_percent_of_their_mean_size": 11.9}, "rev-vdW-DF2 against r²SCAN+rVV10": {"on_each_member's_sign": {"agree": 6, "disagree": 0}, "on_each_pair's_order": {"agree": 14, "disagree": 0, "too_close_to_tell": 1}, "mean_difference": -0.105, "mean_absolute_difference_as_percent_of_the_mean_size": 6.1, "mean_absolute_difference_in_changes_between_members_as_percent_of_their_mean_size": 20.3}, "ωB97M-V against r²SCAN+rVV10": {"on_each_member's_sign": {"agree": 4, "disagree": 0}, "on_each_pair's_order": {"agree": 6, "disagree": 0}, "mean_difference": 0.357, "mean_absolute_difference_as_percent_of_the_mean_size": 20.7, "mean_absolute_difference_in_changes_between_members_as_percent_of_their_mean_size": 35.5}, "RPBE against r²SCAN+rVV10": {"on_each_member's_sign": {"agree": 6, "disagree": 0}, "on_each_pair's_order": {"agree": 12, "disagree": 2, "too_close_to_tell": 1}, "mean_difference": -0.06, "mean_absolute_difference_as_percent_of_the_mean_size": 7.9, "mean_absolute_difference_in_changes_between_members_as_percent_of_their_mean_size": 50.1}}}, {"quantity": "the saddle's energy from the gas, in eV", "methods_and_checks": ["Plane-wave PAW DFT on slabs in the DFT code, with no zero-point terms. A learned potential proposed the structures, r²SCAN+rVV10 converged them, and any other method is a single point on those. This sort of step missed our check against measurements. Against 3 measured activation energies of hydrides' and HCl's sticking on Si(001) and Ge(001), with zero-point terms added and the lowest of our mechanisms for each, r²SCAN+rVV10 was off by 0.33 eV on average (98% of their mean size), and too low in each. On the same structures the error was 0.26 eV (77%) in HSE06-D3(BJ), 0.21 eV (62%) in rev-vdW-DF2, 0.19 eV (57%) in RPBE. An apparent activation energy of sticking is only a rough measure of the saddle's energy from the gas. RPBE has no dispersion term, so can put a state that dispersion binds, as it does a large adsorbed molecule, far too high. The methods' agreement is therefore also counted without it."], "members": [{"member": "(001)-c(4×4)α, at the two atoms of one dimer (bare Ga and bare As)", "r²SCAN+rVV10": 0.16, "HSE06-D3(BJ)": 0.05, "rev-vdW-DF2": 0.33, "RPBE": 0.98}, {"member": "(001)-c(4×4)β, at the two atoms of one dimer (bare As and bare As)", "note": "Its own record lists a doubt. ", "r²SCAN+rVV10": 1.45, "HSE06-D3(BJ)": 1.38, "rev-vdW-DF2": 1.39, "RPBE": 2.07}, {"member": "(001)-β2(2×4), at the two atoms of one dimer (bare As and bare As)", "note": "Its own record lists a doubt. ", "r²SCAN+rVV10": 0.41, "HSE06-D3(BJ)": 0.24, "rev-vdW-DF2": 0.44, "RPBE": 1.21, "ωB97M-V": 0.66}, {"member": "(110), at two bonded surface atoms (bare Ga and bare As)", "note": "Its reaction energy is for the product in which PHC(CH₃)₃ goes to the As atom and H to the Ga atom, and its other values are for a path on which PHC(CH₃)₃ goes to the Ga atom and H to the As atom.", "r²SCAN+rVV10": 0.25, "HSE06-D3(BJ)": 0.12, "rev-vdW-DF2": 0.42, "RPBE": 1.17, "ωB97M-V": 0.56}, {"member": "(111)A-2×2, at two bonded surface atoms (bare Ga and bare As)", "r²SCAN+rVV10": 0.43, "HSE06-D3(BJ)": 0.34, "rev-vdW-DF2": 0.59, "RPBE": 1.32, "ωB97M-V": 0.74}, {"member": "(111)B-2×2, at two atoms of one trimer (bare As and bare As)", "r²SCAN+rVV10": 1.85, "HSE06-D3(BJ)": 1.8, "rev-vdW-DF2": 1.7, "RPBE": 2.34, "ωB97M-V": 2.36}], "agreement": {"margin": 0.03, "all methods but RPBE": {"on_each_member's_sign": {"agree": 6, "disagree": 0}, "on_each_pair's_order": {"agree": 13, "disagree": 0, "too_close_to_tell": 2}}, "all methods": {"on_each_member's_sign": {"agree": 6, "disagree": 0}, "on_each_pair's_order": {"agree": 13, "disagree": 0, "too_close_to_tell": 2}}, "HSE06-D3(BJ) against r²SCAN+rVV10": {"on_each_member's_sign": {"agree": 6, "disagree": 0}, "on_each_pair's_order": {"agree": 14, "disagree": 0, "too_close_to_tell": 1}, "mean_difference": -0.103, "mean_absolute_difference_as_percent_of_the_mean_size": 13.6, "mean_absolute_difference_in_changes_between_members_as_percent_of_their_mean_size": 6.6}, "rev-vdW-DF2 against r²SCAN+rVV10": {"on_each_member's_sign": {"agree": 6, "disagree": 0}, "on_each_pair's_order": {"agree": 13, "disagree": 0, "too_close_to_tell": 2}, "mean_difference": 0.0533, "mean_absolute_difference_as_percent_of_the_mean_size": 16.3, "mean_absolute_difference_in_changes_between_members_as_percent_of_their_mean_size": 20.0}, "ωB97M-V against r²SCAN+rVV10": {"on_each_member's_sign": {"agree": 4, "disagree": 0}, "on_each_pair's_order": {"agree": 5, "disagree": 0, "too_close_to_tell": 1}, "mean_difference": 0.345, "mean_absolute_difference_as_percent_of_the_mean_size": 46.9, "mean_absolute_difference_in_changes_between_members_as_percent_of_their_mean_size": 16.2}, "RPBE against r²SCAN+rVV10": {"on_each_member's_sign": {"agree": 6, "disagree": 0}, "on_each_pair's_order": {"agree": 14, "disagree": 0, "too_close_to_tell": 1}, "mean_difference": 0.757, "mean_absolute_difference_as_percent_of_the_mean_size": 99.8, "mean_absolute_difference_in_changes_between_members_as_percent_of_their_mean_size": 24.7}}}, {"quantity": "the adsorption energy, in eV", "methods_and_checks": ["Plane-wave PAW DFT on slabs in the DFT code, with no zero-point terms. A learned potential proposed the structures, r²SCAN+rVV10 converged them, and any other method is a single point on those. This sort of step missed our check against measurements. Against 3 measured activation energies of hydrides' and HCl's sticking on Si(001) and Ge(001), with zero-point terms added and the lowest of our mechanisms for each, r²SCAN+rVV10 was off by 0.33 eV on average (98% of their mean size), and too low in each. On the same structures the error was 0.26 eV (77%) in HSE06-D3(BJ), 0.21 eV (62%) in rev-vdW-DF2, 0.19 eV (57%) in RPBE. An apparent activation energy of sticking is only a rough measure of the saddle's energy from the gas. RPBE has no dispersion term, so can put a state that dispersion binds, as it does a large adsorbed molecule, far too high. The methods' agreement is therefore also counted without it."], "members": [{"member": "(001)-c(4×4)α, at the two atoms of one dimer (bare Ga and bare As)", "r²SCAN+rVV10": -1.35, "HSE06-D3(BJ)": -1.53, "rev-vdW-DF2": -1.11, "RPBE": -0.32}, {"member": "(001)-c(4×4)β, at the two atoms of one dimer (bare As and bare As)", "note": "Its own record lists a doubt. ", "r²SCAN+rVV10": -0.49, "HSE06-D3(BJ)": -0.68, "rev-vdW-DF2": -0.46, "RPBE": 0.24}, {"member": "(001)-β2(2×4), at the two atoms of one dimer (bare As and bare As)", "note": "Its own record lists a doubt. ", "r²SCAN+rVV10": -1.38, "HSE06-D3(BJ)": -1.6, "rev-vdW-DF2": -1.14, "RPBE": -0.29, "ωB97M-V": -1.39}, {"member": "(110), at two bonded surface atoms (bare Ga and bare As)", "note": "Its reaction energy is for the product in which PHC(CH₃)₃ goes to the As atom and H to the Ga atom, and its other values are for a path on which PHC(CH₃)₃ goes to the Ga atom and H to the As atom.", "r²SCAN+rVV10": -1.22, "HSE06-D3(BJ)": -1.42, "rev-vdW-DF2": -1.01, "RPBE": -0.23, "ωB97M-V": -1.21}, {"member": "(111)A-2×2, at two bonded surface atoms (bare Ga and bare As)", "r²SCAN+rVV10": -0.94, "HSE06-D3(BJ)": -1.09, "rev-vdW-DF2": -0.76, "RPBE": -0.08, "ωB97M-V": -0.9}, {"member": "(111)B-2×2, at two atoms of one trimer (bare As and bare As)", "r²SCAN+rVV10": -0.42, "HSE06-D3(BJ)": -0.62, "rev-vdW-DF2": -0.41, "RPBE": 0.28, "ωB97M-V": -0.52}], "agreement": {"margin": 0.03, "all methods but RPBE": {"on_each_member's_sign": {"agree": 6, "disagree": 0}, "on_each_pair's_order": {"agree": 14, "disagree": 0, "too_close_to_tell": 1}}, "all methods": {"on_each_member's_sign": {"agree": 4, "disagree": 2}, "on_each_pair's_order": {"agree": 14, "disagree": 0, "too_close_to_tell": 1}}, "HSE06-D3(BJ) against r²SCAN+rVV10": {"on_each_member's_sign": {"agree": 6, "disagree": 0}, "on_each_pair's_order": {"agree": 14, "disagree": 0, "too_close_to_tell": 1}, "mean_difference": -0.19, "mean_absolute_difference_as_percent_of_the_mean_size": 19.7, "mean_absolute_difference_in_changes_between_members_as_percent_of_their_mean_size": 5.5}, "rev-vdW-DF2 against r²SCAN+rVV10": {"on_each_member's_sign": {"agree": 6, "disagree": 0}, "on_each_pair's_order": {"agree": 14, "disagree": 0, "too_close_to_tell": 1}, "mean_difference": 0.152, "mean_absolute_difference_as_percent_of_the_mean_size": 15.7, "mean_absolute_difference_in_changes_between_members_as_percent_of_their_mean_size": 23.6}, "ωB97M-V against r²SCAN+rVV10": {"on_each_member's_sign": {"agree": 4, "disagree": 0}, "on_each_pair's_order": {"agree": 6, "disagree": 0}, "mean_difference": -0.015, "mean_absolute_difference_as_percent_of_the_mean_size": 4.0, "mean_absolute_difference_in_changes_between_members_as_percent_of_their_mean_size": 13.9}, "RPBE against r²SCAN+rVV10": {"on_each_member's_sign": {"agree": 4, "disagree": 2}, "on_each_pair's_order": {"agree": 14, "disagree": 0, "too_close_to_tell": 1}, "mean_difference": 0.9, "mean_absolute_difference_as_percent_of_the_mean_size": 93.1, "mean_absolute_difference_in_changes_between_members_as_percent_of_their_mean_size": 38.9}}}, {"quantity": "the reaction energy, in eV", "methods_and_checks": ["Plane-wave PAW DFT on slabs in the DFT code, with no zero-point terms. A learned potential proposed the structures, r²SCAN+rVV10 converged them, and any other method is a single point on those. This sort of step missed our check against measurements. Against 3 measured activation energies of hydrides' and HCl's sticking on Si(001) and Ge(001), with zero-point terms added and the lowest of our mechanisms for each, r²SCAN+rVV10 was off by 0.33 eV on average (98% of their mean size), and too low in each. On the same structures the error was 0.26 eV (77%) in HSE06-D3(BJ), 0.21 eV (62%) in rev-vdW-DF2, 0.19 eV (57%) in RPBE. An apparent activation energy of sticking is only a rough measure of the saddle's energy from the gas. RPBE has no dispersion term, so can put a state that dispersion binds, as it does a large adsorbed molecule, far too high. The methods' agreement is therefore also counted without it."], "members": [{"member": "(001)-c(4×4)α, at the two atoms of one dimer (bare Ga and bare As)", "r²SCAN+rVV10": -0.69, "HSE06-D3(BJ)": -0.88, "rev-vdW-DF2": -0.49, "RPBE": 0.28}, {"member": "(001)-c(4×4)β, at the two atoms of one dimer (bare As and bare As)", "note": "Its own record lists a doubt. ", "r²SCAN+rVV10": -0.49, "HSE06-D3(BJ)": -0.74, "rev-vdW-DF2": -0.33, "RPBE": 0.56}, {"member": "(001)-β2(2×4), at the two atoms of one dimer (bare As and bare As)", "note": "Its own record lists a doubt. ", "r²SCAN+rVV10": -0.64, "HSE06-D3(BJ)": -0.86, "rev-vdW-DF2": -0.47, "RPBE": 0.41, "ωB97M-V": -0.74}, {"member": "(110), at two bonded surface atoms (bare Ga and bare As)", "note": "Its reaction energy is for the product in which PHC(CH₃)₃ goes to the As atom and H to the Ga atom, and its other values are for a path on which PHC(CH₃)₃ goes to the Ga atom and H to the As atom.", "r²SCAN+rVV10": -0.81, "HSE06-D3(BJ)": -1.01, "rev-vdW-DF2": -0.66, "RPBE": 0.22, "ωB97M-V": -0.85}, {"member": "(111)A-2×2, at two bonded surface atoms (bare Ga and bare As)", "r²SCAN+rVV10": -0.42, "HSE06-D3(BJ)": -0.57, "rev-vdW-DF2": -0.2, "RPBE": 0.45, "ωB97M-V": -0.42}, {"member": "(111)B-2×2, at two atoms of one trimer (bare As and bare As)", "r²SCAN+rVV10": -0.26, "HSE06-D3(BJ)": -0.54, "rev-vdW-DF2": -0.19, "RPBE": 0.78, "ωB97M-V": -0.35}], "agreement": {"margin": 0.03, "all methods but RPBE": {"on_each_member's_sign": {"agree": 6, "disagree": 0}, "on_each_pair's_order": {"agree": 13, "disagree": 0, "too_close_to_tell": 2}}, "all methods": {"on_each_member's_sign": {"agree": 0, "disagree": 6}, "on_each_pair's_order": {"agree": 12, "disagree": 1, "too_close_to_tell": 2}}, "HSE06-D3(BJ) against r²SCAN+rVV10": {"on_each_member's_sign": {"agree": 6, "disagree": 0}, "on_each_pair's_order": {"agree": 13, "disagree": 0, "too_close_to_tell": 2}, "mean_difference": -0.215, "mean_absolute_difference_as_percent_of_the_mean_size": 39.0, "mean_absolute_difference_in_changes_between_members_as_percent_of_their_mean_size": 22.9}, "rev-vdW-DF2 against r²SCAN+rVV10": {"on_each_member's_sign": {"agree": 6, "disagree": 0}, "on_each_pair's_order": {"agree": 13, "disagree": 0, "too_close_to_tell": 2}, "mean_difference": 0.162, "mean_absolute_difference_as_percent_of_the_mean_size": 29.3, "mean_absolute_difference_in_changes_between_members_as_percent_of_their_mean_size": 24.5}, "ωB97M-V against r²SCAN+rVV10": {"on_each_member's_sign": {"agree": 4, "disagree": 0}, "on_each_pair's_order": {"agree": 6, "disagree": 0}, "mean_difference": -0.0575, "mean_absolute_difference_as_percent_of_the_mean_size": 10.8, "mean_absolute_difference_in_changes_between_members_as_percent_of_their_mean_size": 18.7}, "RPBE against r²SCAN+rVV10": {"on_each_member's_sign": {"agree": 0, "disagree": 6}, "on_each_pair's_order": {"agree": 14, "disagree": 1}, "mean_difference": 1.0, "mean_absolute_difference_as_percent_of_the_mean_size": 181.6, "mean_absolute_difference_in_changes_between_members_as_percent_of_their_mean_size": 31.0}}}]}